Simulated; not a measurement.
{"formula": "CsNpTiS4", "space_group": "P-1", "property": "magnetic ground state among collinear orders", "method": {"name": "r²SCAN+rVV10", "program": "dft", "known_error": "On compounds of Ce, Yb and the actinides in our tests, it told rightly whether a magnet has a net moment or is an antiferromagnet in 29 of 41, and gave moments to 30 of 43 that have no magnetic order."}, "notes": ["The moments are spins alone, and a site's is that within a sphere whose radius is about 0.4 of its atom's shortest bond.", "The values with spin–orbit coupling rest on a further run, with no atom moved and the spins started along c. All the others leave it out. A small change in an actinide's spin doesn't show that the coupling matters little.", "A partly filled 5f shell has several states in r²SCAN, and a calculation can end in one that is up to 0.1 eV per atom above the lowest, with another gap and another ranking of the magnetic orders. An order of the 5f electrons can distort a crystal far more here than it really does: in our tests it strained a cubic one by 3.5%.", "The moments on neptunium are the spins alone, without the orbital moment, which opposes the spin and is usually as large or larger. The real moments on neptunium, and their order, may be quite different, or they may vanish.", "r²SCAN puts the filled 5f levels of neptunium too high and the empty ones too low, so the real gap may be much wider than r²SCAN's.", "With spin–orbit coupling a gap in r²SCAN+rVV10 is usually too narrow, so it needn't be nearer the real one than the gap without."], "caution": "Some of these results are doubtful; see the notes after them.", "structure": {"cell": {"a": 6.703, "b": 6.823, "c": 9.421, "alpha": 89.36, "beta": 70.58, "gamma": 81.82}, "sites": [["Cs", "2i", 0.2313, 0.2492, 0.0585], ["Np", "2i", 0.2756, 0.2965, 0.5479], ["Ti", "2i", 0.2754, 0.7555, 0.3342], ["S", "2i", 0.0644, 0.7169, 0.5697], ["S", "2i", 0.0694, 0.7601, 0.1885], ["S", "2i", 0.4736, 0.5159, 0.7127], ["S", "2i", 0.4849, 0.9949, 0.3166]], "relaxed_in": "r²SCAN+rVV10", "starting_structure": "a calculated one from the Alexandria database"}, "values": {"magnetic_order": "antiferromagnetic", "kind_of_order_is_decided_in_this_method": true, "net_moment_μB_per_formula_unit": 0.0, "site_moments_μB": {"Np": [3.62, -3.62]}, "with_spin_orbit": {"sizes_of_spin_moments_μB": {"Np": 3.46}}, "without_it_on_the_same_k_points": {"sizes_of_spin_moments_μB": {"Np": 3.62}}, "list_of_orders_from_another_structure_or_filling": [{"order": "spins opposed in half of the Np–Np pairs at 4.40 Å, half at 5.23 Å, none at 6.65 Å, all at 6.70 Å and half at 8.77 Å", "energy_meV_per_magnetic_atom": -139}, {"order": "spins opposed in half of the Np–Np pairs at 4.40 Å, half at 5.23 Å, all at 6.65 Å, all at 6.70 Å and half at 8.77 Å", "energy_meV_per_magnetic_atom": -136}, {"order": "the ground state's order (spins opposed in all of the Np–Np pairs at 4.40 Å, all at 5.23 Å, none at 6.65 Å, none at 6.70 Å and all at 8.77 Å)", "energy_meV_per_magnetic_atom": -3.3}, {"order": "spins opposed in all of the Np–Np pairs at 4.40 Å, all at 5.23 Å, none at 6.65 Å, none at 6.70 Å and none at 8.77 Å", "energy_meV_per_magnetic_atom": -3.1}, {"order": "parallel spins", "energy_meV_per_magnetic_atom": 0}]}, "ground_state": {"method": "r²SCAN+rVV10", "program": "dft", "energy_above_hull_meV_per_atom": 30}, "notes_on_the_results": {"notes": ["By their coarse meshes of k-points, the list's energies can be several meV off.", "The crystal's relaxation began in space group P2_1/m with 14 atoms in the primitive cell, and didn't keep that symmetry.", "Spins are opposed in all of the Np–Np pairs at 4.25 Å and in all at 4.59 Å. The spins form alternating (100) layers, 2.8 to 3.4 Å apart.", "This is the lowest state found from ten collinear starts. The list's distances and energies, per Np, are from rougher runs with fewer k-points, on the structure to which parallel spins first relaxed. With the two compared states relaxed and with the full k-points, this state lies 3.0 meV per Np below parallel spins. The order that is lowest in the list ends 2.8 meV per Np above this one. The list leaves out further states, from −1.8 up.", "Parallel spins gain 218 meV per Np by a distortion that changes the crystal's symmetry, to which an opposed order led, and the comparison allows for that. Much of that gain may come from another filling of the f orbitals, and not from the atoms' moves.", "The list is from before parallel spins gained 218 meV per Np, so its differences hold much of that gain, and aren't couplings of the spins."]}}